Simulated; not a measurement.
{"formula": "Ba2ZnGa4Si3", "space_group": "P-4m2", "property": "optical response and colour of a metal", "method": {"name": "r²SCAN", "program": "dft", "known_error": "In our tests on 21 metals, its reflectance near 633 nm missed the measured one by 4 percentage points in the median, but by 19 to 28 in copper, TiN and AuAl₂, and in an earlier test by 38 in VN."}, "notes": ["The spectrum is that of independent particles, without local fields or spin–orbit coupling. The free electrons' damping isn't calculated, but taken as 0.1 eV. The transitions between bands are smeared by 0.1 eV, and their lifetimes, which would smooth peaks and dips, are left out.", "A reflectance is a flat surface's at normal incidence, and the colour is that of its mirror reflection in daylight. They and ε are means over polarisations. The film is free-standing and has that mean ε, and the sunlight is AM1.5G. The sphere is far smaller than the wavelength, and a value for a range is a mean over photon energy. The dip is the lowest clear local minimum from 390 to 750 nm, and its place is only rough.", "The lowest plasmon is taken as the first energy at which ε₁ rises through zero with an ε₂ under 2, or under 5 if that zero is sharp. The strongest peak of energy loss can lie far higher. Over 8 eV ε₁ often grazes zero, so the plasmon can be many eV wide, and another zero could have counted. Its energy hasn't been tested against measurement."], "structure": {"cell": {"a": 4.624, "c": 10.093}, "sites": [["Ba", "2g", 0, 0.5, 0.2462], ["Zn", "1a", 0, 0, 0], ["Ga", "1c", 0.5, 0.5, 0.5], ["Ga", "1d", 0, 0, 0.5], ["Ga", "2g", 0, 0.5, 0.8756], ["Si", "1b", 0.5, 0.5, 0], ["Si", "2g", 0, 0.5, 0.6212]], "relaxed_in": "r²SCAN", "starting_structure": "a calculated one from the Alexandria database"}, "values": {"unscreened_plasma_energy_of_free_electrons_eV": 4.72, "least_unscreened_plasma_energy_over_polarisations_eV": 1.3, "polarisation_of_plasmon_and_onset": "across c", "lowest_plasmon_eV": 12.5, "interband_onset_eV": null, "reflectance_percent": {"450 nm": 57, "550 nm": 59, "633 nm": 60, "650 nm": 60}, "permittivity_at_633_nm": {"ε1": -0.39, "ε2": 27}, "dip_in_reflectance": {"wavelength_nm": 410, "reflectance_percent": 56}, "interband_ε2": {"0.5 eV": 43, "0.75 eV": 26, "1 eV": 30, "1.25 eV": 25, "1.5 eV": 28, "2 eV": 26, "3 eV": 18, "5 eV": 6.8}, "plasmonic_quality_−ε1/ε2_at_633_nm": 0.01, "colour_CIELAB": {"L*": 81, "a*": 0, "b*": 1, "C*": 2}, "sunlight_absorbed_by_an_opaque_piece_percent": 39, "daylight_through_a_10_nm_film_percent": 18, "width_of_hyperbolic_range_eV": 0.43, "absorption_of_a_small_sphere_in_water_um2_per_um3": {"400 to 700 nm": 12, "700 to 1350 nm": 4.1}, "mean_interband_ε2_from_800_to_2500_nm": 29}, "ground_state": {"method": "r²SCAN", "program": "dft", "energy_above_hull_meV_per_atom": 81, "magnetic_order": "none"}, "notes_on_the_results": {"notes": ["The free electrons' plasma energy is 4.72 eV (5.7 across c and 1.3 along c). The plasmon is given for light polarised across c, where the crystal conducts best. With the transitions between bands, the lowest plasmon lies at 12.50 eV, where that polarisation's ε₁ rises through zero and ε₂, with the free electrons' part, is 0.36.", "For light polarised across c, the ε₂ of the transitions between bands is already over 1 at 0.3 eV, the lowest energy that is looked at, so no onset is given. A clear window, in which it stays under 1 just above the plasmon, is looked for only where the plasmon lies under 5 eV.", "At 633 nm, by axis, ε is −5.8 + 26i across c and 10 + 30i along c. Depending on the polarisation, it reflects 62% across c and 56% along c, a contrast of 6 points.", "The absorption of a small sphere of it in water has no strong, clear peak between 0.5 and 5 eV, but rises to 72 μm² per μm³ by 5 eV. The sphere's plasmon needs ε₁ near −3.5 and a small ε₂.", "From 0.3 eV, the lowest energy that is looked at, to 0.73 eV the crystal is hyperbolic: ε₁ is negative for one polarisation and positive for another, and in both larger in size than ε₂. The loss matters least at 0.36 eV, where ε is −185 + 121i across c and 31 + 20i along c. Its upper end is set by the negative ε₁, and just beyond it ε is −37 + 37i across c."]}, "run_times": {"this_property": ["r²SCAN single point with independent-particle optics (10 atoms, 294 k-points, 147-point k-mesh for the optics, 122 bands, k·p interpolation between the k-points): 2.3 min on 4 vCPUs (Intel Xeon)."]}}